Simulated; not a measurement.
{"formula": "Sr2CaPd4As3", "space_group": "P-4m2", "property": "relaxed structure and formation energy", "method": {"name": "r²SCAN", "program": "dft", "known_error": "On compounds other than oxides and halides in our tests, it missed measured formation enthalpies by 0.06 eV per atom and volumes by 1.6% on average. Its competing phases and elements may have used any of our builds. Put on one zero, their energies agreed within 0.13 meV per atom in nine of ten, but about one magnetic run in fifty ended in another state."}, "notes": ["A learned potential took the relaxation's first steps, and DFT finished it. No distortion of lower symmetry was looked for, except any that an order of spins or orbitals brings, so the crystal may be unstable against one.", "The hull is built from a list of measured and predicted phases of these elements, in the same method. Most of those were relaxed by a learned potential and then loosely by DFT, which in a few left the potential's cell as it was.", "In our tests the cohesive energies of 22 transition metals missed by 0.4 eV per atom on average, and a compound carries its elements' errors in proportion.", "The states at the Fermi level are averaged over about 0.1 eV.", "A label such as Pd1 counts that element's sites, in the structure's order.", "Our list of phases has no other structure of this formula, so none was compared."], "structure": {"cell": {"a": 4.318, "c": 11.304}, "sites": [["Sr", "2g", 0, 0.5, 0.2737], ["Ca", "1a", 0, 0, 0], ["Pd", "1c", 0.5, 0.5, 0.5], ["Pd", "1d", 0, 0, 0.5], ["Pd", "2g", 0, 0.5, 0.8418], ["As", "1b", 0.5, 0.5, 0], ["As", "2g", 0, 0.5, 0.6241]], "relaxed_in": "r²SCAN", "before_relaxation": {"source": "a calculated one from the Alexandria database", "space_group": "P-4m2", "cell": {"a": 4.382, "c": 11.24}, "sites": [["Sr", "2g", 0, 0.5, 0.2743], ["Ca", "1a", 0, 0, 0], ["Pd", "1c", 0.5, 0.5, 0.5], ["Pd", "1d", 0, 0, 0.5], ["Pd", "2g", 0, 0.5, 0.8432], ["As", "1b", 0.5, 0.5, 0], ["As", "2g", 0, 0.5, 0.6229]]}}, "values": {"formation_energy_eV_per_atom": -0.887, "energy_above_hull_meV_per_atom": 108, "cohesive_energy_eV_per_atom": 3.96, "band_gap_eV": 0.0, "states_at_fermi_level_per_eV_per_atom": 0.46, "unenhanced_sommerfeld_coefficient_mJ_per_K2_per_mol_of_atoms": 1.09, "density_g_per_cm3": 6.82, "volume_Å3_per_atom": 21.08, "magnetic_order": "none", "dimensions_of_bonding": 3, "is_polar": false, "nearest_neighbours_Å": {"Pd–As": 2.46, "Ca–Pd": 2.8, "Sr–As": 3.26}, "neighbours": {"Sr": "6 As (4 at 3.26 and 2 at 3.77 Å), 8 Pd (4 at 3.32 and 4 at 3.35 Å) and 2 Ca at 3.77 Å [1 more As at 3.96 Å]", "Ca": "4 Pd at 2.80 Å and 4 As at 3.05 Å", "Pd1 and Pd2": "4 As at 2.57 Å and 4 Pd at 3.05 Å [PdAs₄ tetrahedron, angles 107 to 114°]", "Pd3": "3 As (1 at 2.46 and 2 at 2.80 Å) and 2 Ca at 2.80 Å [PdAs₃, flat, with angles of 101 and 130°]", "As1": "4 Pd at 2.80 Å, 4 Ca at 3.05 Å and 4 Sr at 3.77 Å", "As2": "5 Pd (1 at 2.46 and 4 at 2.57 Å) and 4 Sr at 3.26 Å"}, "lowest_mixture_of_other_formulas": [{"formula": "SrPdAs", "space_group": "I4_1md", "share_of_atoms": 0.6, "formation_energy_eV_per_atom": -1.082, "structure_is_from": "OQMD"}, {"formula": "CaPd2As", "space_group": "Pnma", "share_of_atoms": 0.4, "formation_energy_eV_per_atom": -0.866, "structure_is_from": "Alexandria"}], "energy_above_that_mixture_meV_per_atom": 108}, "notes_on_the_results": {"notes": ["Through its 6 As, Sr shares faces with 2 Sr, edges with 2 Sr, 2 Ca and 9 Pd, and corners with 8 Sr (Sr–As–Sr 132 to 139°), 4 Ca and 10 Pd. Through its 4 As, Ca shares edges with 4 Sr, 4 Ca and 4 Pd, and corners with 8 Sr, 4 Ca (Ca–As–Ca 180°) and 8 Pd. Through their 4 As, Pd1 and Pd2 each share edges with 4 Sr and 4 Pd, and corners with 8 Sr and 8 Pd (Pd–As–Pd 114 to 123°). Through its 3 As, Pd3 shares edges with 5 Sr and 2 Ca, and corners with 2 Sr, 4 Ca and 10 Pd (Pd–As–Pd 101 to 123°).", "The formation energy is relative to fcc Sr (ferromagnetic in r²SCAN, unlike the real metal; the moments lower that metal by about 8 meV per Sr atom), fcc Ca, fcc Pd (ferromagnetic in r²SCAN, unlike the real metal; the moments lower that metal by about 10 meV per Pd atom) and black As (not its usual form).", "No lower state came from starting with parallel or opposed spins."]}, "run_times": {"relaxation_and_ground_state": ["The learned potential PET-MAD, first guess at the structure, which DFT may not use (10 atoms): 12 s on 4 vCPUs (Intel Xeon).", "r²SCAN single point, 8 runs: from 12 s (10 atoms, 144 k-points, light settings) to 68 s (20 atoms, 72 k-points, spin-polarised, light settings) on 4 vCPUs (Intel Xeon), summing to 4.5 min.", "r²SCAN single point, 2 runs (20 atoms, 72 k-points, spin-polarised, light settings): 42 to 45 s each on 16 vCPUs (Intel Xeon).", "r²SCAN relaxation (10 atoms, 196 k-points, 6 steps): 12 s on 16 vCPUs (Intel Xeon).", "r²SCAN single point with band energies (10 atoms, 256 k-points, bands at 121 k-points): 23 s on 16 vCPUs (Intel Xeon).", "Together these used 51 vCPU-minutes."]}}